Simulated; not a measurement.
{"formula": "Ba3ReO5Cl2", "space_group": "Cmcm", "property": "electric field gradients and quadrupole couplings", "method": {"name": "r²SCAN", "program": "dft", "known_error": "In our tests on 74 crystals, none a known magnet or with a U, 83 quadrupole couplings lay typically 10% from the measured ones, but small ones can be far off, and in four salts with nearly degenerate d orbitals Fe's Mössbauer splittings were mostly 1.6 to 3 times too large."}, "notes": ["The gradients are for atoms at rest. Vzz is the tensor's principal value of largest size. A coupling is the size of eQVzz/h, for the isotope's tabulated quadrupole moment Q (Stone, IAEA, INDC(NDS)-0833, 2021). A site's number counts its element's sites in the structure's order. The gradients are calculated with harder PAW data than usual, which can change the gradients at elements other than Re by about a tenth.", "Spin–orbit coupling is left out, which can move the gradients at and beside Re. In our tests it moved some heavy elements' by next to nothing, and Bi's in Bi₂Se₃ by over half.", "The gradients are those of the magnetic state, whose order, uneven filling of the orbitals or slight distortion can give a site a gradient or an asymmetry that the structure's symmetry forbids. Where it makes a site's atoms differ, the largest is given. An NQR line leaves out the hyperfine field of that order, which would split it.", "The remaining notes are on the crystal's structure and ground state.", "The magnetic orders were compared without spin–orbit coupling, which is strong on Re, and can change which is lowest.", "r²SCAN can choose the wrong magnetic order, or give one to a crystal that really has none."], "caution": "Some of these results are doubtful; see the notes after them.", "structure": {"cell": {"a": 5.808, "b": 13.97, "c": 11.478}, "sites": [["Ba", "4c", 0, 0.0986, 0.25], ["Ba", "8f", 0, 0.3477, 0.0422], ["Re", "4c", 0, 0.763, 0.25], ["O", "4c", 0, 0.8854, 0.25], ["O", "16h", 0.2217, 0.2771, 0.6374], ["Cl", "4a", 0, 0, 0], ["Cl", "4c", 0, 0.506, 0.25]], "relaxed_in": "r²SCAN", "starting_structure": "a calculated one from the Open Quantum Materials Database"}, "values": {"sites": {"Ba1": {"Vzz_1e21_V_per_m2": 5.12, "asymmetry": 0.91, "isotope": "137Ba", "quadrupole_coupling_size_MHz": 29.2, "highest_NQR_line_MHz": 16.5}, "Ba2": {"Vzz_1e21_V_per_m2": -7.88, "asymmetry": 0.82, "isotope": "137Ba", "quadrupole_coupling_size_MHz": 45.0, "highest_NQR_line_MHz": 24.9}, "Re": {"Vzz_1e21_V_per_m2": 62.5, "asymmetry": 0.01, "Vzz_axis": "along b (towards a neighbouring O)", "isotope": "187Re", "quadrupole_coupling_size_MHz": 2934, "highest_NQR_line_MHz": 880}, "O1": {"Vzz_1e21_V_per_m2": 1.49, "asymmetry": 0.32, "isotope": "17O", "quadrupole_coupling_size_MHz": 0.921, "highest_NQR_line_MHz": 0.271}, "O2": {"Vzz_1e21_V_per_m2": -6.56, "asymmetry": 0.89, "isotope": "17O", "quadrupole_coupling_size_MHz": 4.06, "highest_NQR_line_MHz": 1.09}, "Cl1": {"Vzz_1e21_V_per_m2": -3.68, "asymmetry": 0.72, "isotope": "35Cl", "quadrupole_coupling_size_MHz": 7.28, "highest_NQR_line_MHz": 3.94}, "Cl2": {"Vzz_1e21_V_per_m2": 2.45, "asymmetry": 0.84, "isotope": "35Cl", "quadrupole_coupling_size_MHz": 4.83, "highest_NQR_line_MHz": 2.69}}}, "ground_state": {"method": "r²SCAN", "program": "dft", "energy_above_hull_meV_per_atom": 0, "magnetic_order": "antiferromagnetic"}, "notes_on_the_results": {"notes": ["By Löwdin's projections, Re's d orbitals hold 4.71 electrons, and dxy + dx²−y² − (dxz + dyz)/2 − dz² is +0.44, with z along the axis of Vzz. These counts move charge from anions to cations, so they compare only between sites with like neighbours, and to about 0.03 electron. A positive imbalance makes Vzz more positive, but uneven p orbitals, which aren't counted, often outweigh it.", "Where the asymmetry is near 1, Vzz's sign and axis say little.", "The remaining notes are on the crystal's structure and ground state.", "Without a U, the gap in r²SCAN of a compound with moments on an open d shell can be several times too narrow."]}, "run_times": {"this_property": ["r²SCAN single point with electric field gradients (44 atoms, 48 k-points, spin-polarised, 800 eV cutoff): 5.1 min on 16 vCPUs (Intel Xeon).", "r²SCAN single point (44 atoms, 48 k-points, spin-polarised): 97 s on 16 vCPUs (Intel Xeon).", "Together these used 1.8 vCPU-hours."]}}